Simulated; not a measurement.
{"formula": "Ta2O5", "space_group": "C2/c", "property": "point defect", "of": {"defect": "Ir on Ta's site"}, "method": {"name": "DD-RSH-CAM supercell at one k-point, with the atoms relaxed from where r²SCAN left them after a search in PBEsol, and corrected for its size, with r²SCAN's changes of energy in a larger supercell of 168 atoms", "program": "VASP 6.6.1, with our DFT code for the band gap and the permittivities, and pydefect 0.10.1 for the correction", "known_error": "Only four levels of V to Ni in semiconductors were checked, which were 0.5 eV from measured ones on average and up to 1.2; those tests had no larger supercell, no relaxation in the hybrid and no 4d or 5d guest. This method failed a later check on impurities of many sorts, though it would have passed without the cases in Ge. It missed 6 of 24 measured levels, and we allowed at most a fifth. With each missed one put at a band edge, it was off by 19% of the gap on average, and a guess of mid-gap by 28%. That leaves out 82 more, which it hadn't settled or hadn't been run for. Of the 17 in hosts other than Ge it missed 3, and was off by 14%, against that guess's 25%."}, "notes": ["Charges from +4 to −4 were calculated, in a supercell of 70 atoms whose images lie 9.7 Å apart. There, at one mean-value k-point, away from Γ, VASP relaxed 98 defect structures with PBEsol, and then, with r²SCAN, the best at each charge that the defect held. A relaxation stops, often at its first step in the second functional, once it is predicted to gain under 4 meV more in the first or 8 meV in the second, and that gain is counted. One that runs out of steps may have up to 50 meV left. The size correction (after Kumagai and Oba) uses a static permittivity of 20 to 47 by axis.", "Each charge's spin was chosen at a k-point that splits degenerate levels, and in PBEsol unless another came close there, so a higher one may be the true one. Only the nearest neighbours are listed, so longer bonds may be left out.", "Spin–orbit coupling is left out, though it is strong in the 5d shell of Ir, so any level or spin that involves that shell is less sure.", "The remaining notes are on the crystal's structure and ground state.", "In a wide-gap oxide of Ti, V, Nb, Ta, Mo or W, the gap in r²SCAN is typically 0 to 15% below the measured edge of absorption, by our tests."], "caution": "Some of these results are doubtful; see the notes after them.", "structure": {"cell": {"a": 12.82, "b": 4.867, "c": 5.534, "beta": 103.83}, "sites": [["Ta", "8f", 0.1403, 0.2463, 0.2653], ["O", "4e", 0, 0.1032, 0.25], ["O", "8f", 0.1103, 0.4452, 0.975], ["O", "8f", 0.2049, 0.0707, 0.6276]], "relaxed_in": "r²SCAN", "starting_structure": "a calculated one from the Open Quantum Materials Database"}, "values": {"host_band_gap_eV": 5.71, "stable_charges": null, "transition_levels": [{"charges": "+3/+2", "above_valence_band_eV": null, "below_conduction_band_eV": null}, {"charges": "+2/+1", "above_valence_band_eV": null, "below_conduction_band_eV": null}, {"charges": "+1/0", "above_valence_band_eV": null, "below_conduction_band_eV": null}, {"charges": "0/-1", "above_valence_band_eV": null, "below_conduction_band_eV": null}, {"charges": "-1/-2", "above_valence_band_eV": null, "below_conduction_band_eV": null}]}, "ground_state": {"method": "r²SCAN", "program": "our DFT code", "energy_above_hull_meV_per_atom": 0, "magnetic_order": "none"}, "notes_on_the_results": {"notes": ["VASP then relaxed the perfect cell and nine of the defect's structures in DD-RSH-CAM, on the same lattice. The perfect cell's atoms moved by up to 0.07 Å, which gained 0.40 eV, and the defect's structures were given the same moves beforehand. The valence-band top is the perfect cell's highest level, moved by r²SCAN's step from its k-point to the true top. The gap of 5.71 eV is DD-RSH-CAM's by our DFT code on r²SCAN's structure, plus the 0.03 eV by which relaxing widened it at the cell's k-point. These values leave out spin–orbit coupling, which narrows the ground state's gap by 0.04 eV. DD-RSH-CAM's share of exact exchange falls from 100% at short range to 20% at long range, which is the inverse of the crystal's electronic permittivity, and is half way between at 0.3 Å. Where a band edge is made of d levels whose shell isn't full, DD-RSH-CAM's gap can be far too wide: by 1 to 3 eV in the monoxides from MnO to NiO (Liu et al., 2020, J. Phys.: Condens. Matter 32, 015502). In our tests it is 0.7 eV too wide in TiO₂, whose shell is empty, and in LiCoO₂, whose cobalt has no moment, it is 6.5 eV where HSE06 gives 4.2.", "With r²SCAN, VASP also relaxed the states that are stable or nearly so in a larger supercell, of 168 atoms whose images lie 12.8 Å apart, and corrected them likewise. That changed their energies by +0.44 eV at +4, +0.25 eV at +3, +0.10 eV at +2, +0.01 eV at +1, +0.02 eV at 0, +0.04 eV at −1 and +0.11 eV at −2. DD-RSH-CAM wasn't run in that cell, and its energies at those charges are given the same changes. A still larger cell might move a level by up to as much again, either way.", "As the Fermi level rises through the gap, the defect's charge seems to go from +3 to +2, then +1, then 0, then −1, then −2. (+3/+2) isn't settled, and came out 1.24 eV above the valence-band top and 4.46 eV below the conduction-band bottom. (+2/+1) isn't settled, and came out 1.49 eV above the valence-band top and 4.22 eV below the conduction-band bottom. (+1/0) isn't settled, and came out 1.96 eV above the valence-band top and 3.75 eV below the conduction-band bottom. (0/−1) isn't settled, and came out 2.69 eV above the valence-band top and 3.02 eV below the conduction-band bottom. (−1/−2) isn't settled, and came out 3.06 eV above the valence-band top and 2.65 eV below the conduction-band bottom.", "Counting from the valence-band top, the study from r²SCAN's energies, in HSE06's gap of 4.7 eV, has (+4/+3) at 0.42 eV; (+3/+2) at 0.73 eV; (+2/+1) at 1.00 eV; (+1/0) at 1.83 eV; (0/−1) at 2.33 eV; (−1/−2) at 2.77 eV. That puts (+4/+3) 4.27 eV, (+3/+2) 3.96 eV, (+2/+1) 3.69 eV, (+1/0) 2.86 eV, (0/−1) 2.37 eV and (−1/−2) 1.93 eV below HSE06's conduction-band bottom.", "At a charge of −2, it has 6 O at 1.97 to 2.11 Å, where Ta had 6 O at 1.82 to 2.15 Å. At a charge of −1, with one unpaired electron and 70% of the atoms' spin on one Ir, it has 6 O at 1.91 to 2.04 Å, where Ta had 6 O at 1.82 to 2.15 Å. At a charge of 0, with two unpaired electrons and 90% of the atoms' spin on one Ir and one O, it has 6 O at 1.78 to 2.06 Å, where Ta had 6 O at 1.82 to 2.15 Å. At a charge of +1, with three unpaired electrons and 76% of the atoms' spin on one Ir and one O, it has 6 O at 1.80 to 2.01 Å, where Ta had 6 O at 1.82 to 2.15 Å. At a charge of +2, with two unpaired electrons and 90% of the atoms' spin on one Ir and three O, it has 6 O at 1.81 to 2.02 Å, where Ta had 6 O at 1.82 to 2.15 Å.", "At a charge of −4 it can rearrange, but the best such structure that was found misses being stable by 0.23 eV where it comes nearest: it has 3 O at 1.92 to 1.97 Å, where Ta had 6 O at 1.82 to 2.15 Å (of which 3 O are now 2.82 to 3.31 Å away), and lies 1.0 Å off the site, and one O atom has moved 0.9 Å away from the defect's site.", "The defect's own relaxation in DD-RSH-CAM gained 0.19 eV at +4, 0.74 eV at +3, 0.50 eV at +2, 0.14 eV at +1, 0.11 eV at 0, 0.03 eV at −1, 0.05 eV at −2, 0.12 eV at −3 and 0.12 eV at −4.", "The following capture's numbers are only for information, and aren't settled, since its level isn't. At a charge of 0 the defect can capture an electron from the conduction-band bottom, which frees 3.02 eV. The atoms then move, by 3.2 amu^½ Å in mass-weighted distance, and give 1.05 eV to phonons, so the emission peaks at 1.96 eV. Of that relaxation, 0.34 eV is the correction for the cell's size, mostly for the ions' polarisation beyond it. The motion and its forces are only those within the cell. By the forces that set off that motion, the phonons' mean energy is 86 meV, and so the Huang–Rhys factor is 12. That makes the band 0.71 eV wide at half its height in the cold, and 0.74 eV at 300 K. The two states' parabolas cross 0.92 eV up, which is the classical barrier to capture without light. Any error in DD-RSH-CAM's gap passes into these energies.", "Where Ir has a partly filled d or f shell, its levels are less sure, since its starting structures and spins come from semilocal functionals, and a hybrid too can misplace such a shell. At a charge of +3 the host's own atoms have taken moments in the hybrid, which the runs without spin lack. That can make it far too stable, so these levels and energies can't be trusted.", "The functionals r²SCAN and HSE06 agree that this defect can turn positive (a donor level) or negative (an acceptor level), but not on its charges: in r²SCAN it is stable at a charge of +4, +3, +2, +1, 0, −1 and −2; in HSE06 at +3, +2, +1, 0, −1 and −2. A level counts here however deep it is, and needn't dope the crystal. The defect has no settled list of charges in DD-RSH-CAM. Of the levels that can be compared, (+3/+2) differs most: r²SCAN and HSE06 put it 16% and 7% of the way up their gaps, and differ by 9% of the gap. Levels that aren't settled in DD-RSH-CAM are left out of this comparison, and the functionals may differ more on those. These results aren't independent: each hybrid starts from r²SCAN's structures and spins and tries no other charge, and r²SCAN takes HSE06's band edges.", "Across a series of dopants on Ta's site in this crystal, r²SCAN, HSE06 and DD-RSH-CAM mostly agree on the trend of the levels that all three give as values. Among 12 dopants, 37 pairs of those levels have the same charges and lie at least 5% of the gap apart in some functional, and all three put 31 of these pairs in the same order. That leaves out any level that one of them doesn't settle, on which they may agree less. On whether a dopant can turn positive, negative, both or neither anywhere in the gap, they agree for 11 of the 12 whose stable charges all three give."]}, "run_times": {"this_property": ["Our DFT code, r²SCAN DFPT permittivity and Born charges with their ground state (14 atoms, 60 k-points, further k-points of its own for the field's response): 9 s on 16 vCPUs (Intel Xeon).", "Our DFT code, RPA@r²SCAN dielectric matrix at one q-point with its ground state (14 atoms, 6 k-points, 699 empty bands, 150 eV screening cutoff): 12 s on 16 vCPUs (AMD EPYC).", "Our DFT code, DD-RSH-CAM single point (14 atoms, 36 k-points): 28 s on 16 vCPUs (AMD EPYC).", "Our DFT code, DD-RSH-CAM's screened stand-in single point with band energies (14 atoms, 36 k-points, bands at 7 k-points): 66 s on 16 vCPUs (AMD EPYC).", "Our DFT code, r²SCAN single point (14 atoms, 60 k-points): 4 s on 4 vCPUs (AMD EPYC).", "Our DFT code, HSE06 single point with band energies (14 atoms, 36 k-points, bands at 7 k-points): 61 s on 16 vCPUs (AMD EPYC).", "Our DFT code, r²SCAN single point with band energies (14 atoms, 120 k-points, bands at 4 k-points): 8 s on 4 vCPUs (AMD EPYC).", "Our DFT code, r²SCAN DFPT Γ-point phonons, permittivity and Born charges with their ground state (14 atoms, 60 k-points, further k-points of its own for the field's response): 23 s on 16 vCPUs (AMD EPYC).", "pydefect, finite-size charge corrections, 100 runs: 1 to 3 s each on 4 vCPUs, summing to 3.7 min.", "Its runs, timed or not, include those on the perfect crystal, and the semilocal search for the defect's structures."]}}